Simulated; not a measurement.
{"material": "amorphous Ta₆₉La₃₁ oxide", "family": "optical oxide films and glasses", "design": {"base": "Ta", "second": "La", "second_percent": 31, "third": null, "third_percent": 0, "fourth": null, "fourth_percent": 0}, "nominal_atomic_percent": {"La": 9.72, "O": 68.65, "Ta": 21.63}, "method": "One cell of this glass, which learned potentials quenched from the melt and DFT then relaxed. One cell's values scatter about the glass's. Springs kept the hot anions from pairing. So fast a quench leaves more disorder than a real glass has, and the composition may really crystallise or unmix. VASP then calculated the cells in r²SCAN+rVV10 at one k-point, without spin. A cell counts as relaxed if no force is over 0.15 eV/Å. A learned potential proposes how the ions follow a strain or a field, and directions in which it slides are pinned. That can leave one cell's modulus a fifth too high. The moduli are Voigt's averages, an upper bound. Neighbours are counted within 1.32 times the cation's usual distance to its three nearest anions, and their means are over the cations. The mean bond length averages each kind of bond's median. The formation energy is from the elements' crystals and molecules, whose runs had their own cutoff and k-meshes, with no correction. The electrons' responses are plain r²SCAN's. The spectrum is of independent electrons on a finer mesh, with the empty bands raised by HSE06's shift. Tauc's line is fitted where α is 30,000 to 200,000 per cm, and no gap is given where it ends well below the cells' lowest transitions. The index is at 633 nm, from ε∞ in a finite field, with that spectrum's dispersion.", "check_against_measurements": {"summary": "Against measurements on dense films and bulk glasses of oxides and oxynitrides, this method's mean error, and its root-mean-square error in a change, were: density 1% low and 5% (45 cases); Young's modulus 18% low and 21% (29 cases); index 1% high and 3% (34 cases); dielectric constant κ 3% low and 37% (76 cases); Tauc gap 13% low and 23% (31 cases, and 1 with no value). Over amorphous materials of all sorts, they were 1% high and 2% for 50 bond lengths, and 1% high and 13% for 53 coordination numbers. No formation energy or thermal conductivity was compared.", "properties": {"density": {"bar": "met", "least_change_taken_as_resolved": "12%"}, "Young's modulus": {"bar": "missed, with an error in a change of 21% (23% among films), against a bar of 11% and 64% for predicting no change", "least_change_taken_as_resolved": "26%"}, "refractive index": {"bar": "missed, with an error in a change of 4.1% among films, against a bar of 3.5% and 19% for predicting no change", "least_change_taken_as_resolved": "7%"}, "dielectric constant κ": {"bar": "missed, with an error in a change of 37% (45% among films), against a bar of 15% and 90% for predicting no change", "least_change_taken_as_resolved": "57%"}, "Tauc gap": {"bar": "missed, with an error in a change of 23%, against a bar of 9% and 39% for predicting no change", "least_change_taken_as_resolved": "26%"}, "mean bond length": {"bar": "missed, with an error in a change of 2.7% among films, against a bar of 2% and 22% for predicting no change", "least_change_taken_as_resolved": "4%"}, "mean coordination number": {"bar": "missed, with an error in a change of 13% (15% among films), against a bar of 10% and 69% for predicting no change", "least_change_taken_as_resolved": "17%"}}}, "known_limit": "In the comparison with measurements, five of nine films with much La or Zr had a calculated κ of 1.6 to 1.8 times the measured one, though two of LaLuO₃ had a third too little. So a rise in κ that comes from adding either may not be real.", "atoms_in_the_cell": {"La": 10, "O": 70, "Ta": 22}, "density_g_per_cm3": 7.48, "youngs_modulus_gpa": 96.715, "mean_coordination": 6.562, "mean_bond_length_angstrom": 2.19, "formation_energy_ev_per_atom": -3.308, "static_dielectric_constant": 19.541, "refractive_index": 2.077, "tauc_gap_ev": 4.962, "bulk_modulus_gpa": 87.485, "shear_modulus_gpa": 36.753, "electronic_dielectric_constant": 4.159, "hse06_gap_between_levels_at_gamma_ev": 4.788, "failures": [], "structure_from_the_learned_potential": {"cubic_cell_side_angstrom": 11.379, "positions_angstrom": {"La": [[5.496, 10.772, 7.589], [10.021, 9.251, 2.236], [4.146, 7.531, 9.71], [10.076, 11.322, 10.217], [5.46, 5.597, 3.689], [11.356, 9.247, 6.285], [10.505, 7.225, 10.531], [5.847, 0.443, 3.321], [10.017, 3.681, 10.135], [7.66, 5.831, 7.229]], "O": [[8.188, 10.245, 3.507], [3.452, 6.475, 4.83], [10.893, 0.683, 5.828], [2.238, 3.51, 1.259], [6.176, 10.283, 5.369], [1.596, 5.825, 2.602], [8.528, 5.51, 10.934], [1.749, 7.668, 10.643], [3.794, 9.022, 0.431], [1.905, 10.84, 10.825], [7.745, 11.37, 8.218], [0.575, 4.155, 8.519], [7.373, 3.509, 6.644], [5.871, 1.748, 7.533], [10.782, 10.214, 4.134], [3.986, 7.206, 2.471], [10.657, 2.954, 1.211], [6.188, 3.996, 0.109], [8.576, 3.599, 2.797], [6.262, 7.789, 0.207], [8.156, 1.327, 3.602], [10.015, 3.436, 5.362], [4.376, 4.062, 2.212], [10.509, 5.23, 2.867], [1.909, 1.312, 4.308], [3.578, 3.555, 7.331], [2.884, 3.711, 10.037], [1.011, 1.548, 9.46], [5.321, 4.993, 6.196], [10.479, 1.47, 3.455], [0.234, 7.415, 8.113], [4.428, 5.68, 11.261], [3.392, 6.494, 7.769], [9.724, 5.479, 8.624], [6.979, 7.763, 6.285], [1.015, 3.405, 3.507], [8.779, 1.971, 11.233], [8.38, 1.389, 5.906], [6.37, 6.177, 9.363], [2.038, 10.64, 6.501], [1.555, 8.671, 2.194], [1.358, 5.222, 6.257], [8.637, 9.367, 10.607], [8.802, 7.609, 3.885], [7.791, 5.14, 4.552], [6.183, 2.814, 4.514], [9.924, 6.367, 6.17], [4.23, 10.016, 3.086], [9.707, 1.859, 8.583], [4.391, 1.156, 5.643], [5.934, 9.161, 9.299], [3.881, 1.462, 2.632], [8.917, 9.894, 5.923], [1.106, 7.877, 4.795], [3.05, 1.087, 8.079], [9.5, 7.144, 1.396], [3.665, 3.657, 4.758], [6.353, 10.074, 1.35], [6.573, 0.149, 10.534], [4.717, 2.123, 11.127], [7.042, 1.682, 1.481], [6.225, 8.135, 3.49], [1.329, 2.371, 6.578], [11.231, 9.311, 0.133], [7.1, 5.877, 1.924], [0.252, 10.347, 8.588], [7.347, 2.81, 9.384], [3.326, 9.764, 8.726], [9.68, 0.09, 1.296], [0.095, 5.261, 0.096]], "Ta": [[5.298, 3.016, 6.235], [1.976, 2.913, 8.602], [3.232, 5.357, 6.39], [1.974, 11.01, 8.938], [0.417, 4.418, 1.739], [7.39, 8.9, 4.887], [8.008, 1.756, 7.805], [4.044, 3.881, 0.252], [1.826, 9.122, 0.353], [11.176, 5.811, 7.348], [2.969, 2.93, 3.116], [8.174, 3.178, 4.645], [8.793, 6.049, 2.828], [0.065, 2.264, 4.888], [6.827, 9.613, 10.875], [2.564, 0.952, 6.035], [6.639, 2.015, 11.015], [9.089, 1.816, 1.818], [5.01, 8.795, 2.047], [9.337, 11.369, 4.693], [6.74, 5.842, 11.18], [2.22, 7.291, 3.451]]}}, "structure_relaxed_by_dft": {"cubic_cell_side_angstrom": 11.294, "positions_angstrom": {"La": [[5.484, 10.593, 7.503], [9.99, 9.182, 2.24], [4.082, 7.454, 9.644], [9.991, 11.247, 10.11], [5.418, 5.509, 3.661], [11.17, 9.034, 6.256], [10.489, 7.234, 10.422], [5.802, 0.429, 3.296], [9.933, 3.68, 10.047], [7.51, 5.821, 7.184]], "O": [[8.15, 10.19, 3.491], [3.462, 6.472, 4.796], [10.811, 0.755, 5.834], [2.203, 3.453, 1.256], [6.147, 10.25, 5.28], [1.611, 5.835, 2.529], [8.477, 5.519, 10.787], [1.749, 7.622, 10.6], [3.805, 9.002, 0.417], [1.929, 10.791, 10.719], [7.746, 11.25, 8.178], [0.555, 4.102, 8.439], [7.276, 3.474, 6.61], [5.816, 1.669, 7.483], [10.759, 10.176, 4.13], [3.982, 7.095, 2.385], [10.589, 2.946, 1.199], [6.141, 3.949, 0.104], [8.506, 3.637, 2.787], [6.206, 7.722, 0.229], [8.098, 1.35, 3.578], [9.939, 3.525, 5.404], [4.339, 3.995, 2.204], [10.463, 5.205, 2.888], [1.857, 1.302, 4.243], [3.557, 3.518, 7.302], [2.835, 3.665, 9.975], [0.969, 1.473, 9.357], [5.267, 4.967, 6.171], [10.396, 1.529, 3.477], [0.297, 7.216, 8.134], [4.397, 5.632, 11.182], [3.302, 6.448, 7.702], [9.549, 5.314, 8.384], [6.884, 7.836, 6.345], [1.016, 3.432, 3.504], [8.711, 1.965, 11.135], [8.32, 1.409, 5.857], [6.277, 6.132, 9.272], [1.966, 10.488, 6.478], [1.551, 8.694, 2.213], [1.314, 5.126, 6.133], [8.604, 9.262, 10.515], [8.749, 7.58, 3.874], [7.723, 5.145, 4.565], [6.127, 2.817, 4.462], [9.909, 6.635, 6.126], [4.176, 9.869, 3.122], [9.648, 1.864, 8.513], [4.338, 1.127, 5.564], [5.915, 9.048, 9.224], [3.818, 1.389, 2.578], [8.869, 9.839, 5.901], [1.096, 7.786, 4.761], [3.011, 1.047, 7.977], [9.459, 7.078, 1.388], [3.629, 3.634, 4.74], [6.331, 10.002, 1.372], [6.529, 0.13, 10.457], [4.659, 2.07, 11.041], [6.998, 1.679, 1.478], [6.182, 8.031, 3.501], [1.358, 2.367, 6.515], [11.166, 9.276, 0.136], [7.057, 5.825, 1.887], [0.208, 10.154, 8.551], [7.275, 2.81, 9.298], [3.331, 9.654, 8.657], [9.635, 0.104, 1.307], [0.103, 5.25, 0.074]], "Ta": [[5.238, 2.968, 6.205], [1.953, 2.857, 8.529], [3.191, 5.312, 6.314], [1.939, 10.877, 8.817], [0.44, 4.417, 1.721], [7.371, 8.833, 4.852], [7.941, 1.737, 7.759], [4.005, 3.826, 0.251], [1.845, 9.107, 0.366], [11.05, 5.722, 7.221], [2.931, 2.865, 3.102], [8.107, 3.169, 4.638], [8.74, 5.994, 2.818], [0.073, 2.349, 4.911], [6.795, 9.527, 10.799], [2.515, 0.873, 5.955], [6.588, 1.999, 10.928], [9.038, 1.827, 1.806], [5.0, 8.698, 2.04], [9.312, 0.032, 4.666], [6.682, 5.799, 11.095], [2.241, 7.286, 3.413]]}}, "run_times": ["melt and quench on the learned potential PET-MAD-S 1.6 (with VASP's single points, to correct its pressure), 6 runs (102 atoms): 4,970 to 8,666 s each on 4 vCPUs (AMD EPYC, Intel Xeon).", "r²SCAN+rVV10 relaxation in VASP, 6 runs (102 atoms): 868 to 3,652 s each on 16 vCPUs (AMD EPYC, Intel Xeon).", "r²SCAN response to a field in VASP, 4 runs (102 atoms): 2,252 to 4,340 s each on 16 vCPUs (AMD EPYC, Intel Xeon).", "r²SCAN+rVV10 force constants in VASP, 4 runs (102 atoms): 817 to 1,927 s each on 16 vCPUs (AMD EPYC).", "r²SCAN+rVV10 elastic constants in VASP, with no result: 1,666 s on 16 vCPUs (AMD EPYC).", "HSE06 levels in VASP, 4 runs (102 atoms): 387 to 730 s each on 16 vCPUs (AMD EPYC).", "r²SCAN optical spectrum in VASP, 4 runs (102 atoms): 816 to 1,648 s each on 16 vCPUs (AMD EPYC, Intel Xeon).", "r²SCAN+rVV10 elastic constants in VASP, 5 runs (102 atoms): 1,815 to 3,000 s each on 16 vCPUs (AMD EPYC)."]}